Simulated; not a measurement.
{"formula": "CsLi3I4", "space_group": "Pm", "property": "orbital make-up of the electronic states", "method": {"name": "r²SCAN+rVV10, with Löwdin's projections of the states", "program": "our DFT code", "known_error": "In our tests on 61 crystals, our DFT code and VASP agreed within 0.05 eV on a centre and 1 point on a share nine times in ten, but another choice of orbitals often changes a share by 10 to 60% of itself, and typically moves a centre by 0.1 eV, or by 0.3 for an early metal's d and 0.7 for a metal's p."}, "notes": ["Our DFT code projects the states on free atoms' orbitals, made orthogonal by Löwdin's method, and our own script averages over energy, so counts and shares are approximate.", "A shell's centre is the mean energy of the middle 80% of its filled states, over all its element's atoms, and its marks are the means around their 10% and 90% points. Its count includes its share of the bonds, so a formally empty shell has one too.", "Energies are from the valence-band top, and states are counted down to −17 eV. A shell may have gaps between its marks, so its centre is a mean and needn't be a level. Weight in a distant band can pull a mark far out, and the centre too.", "The shares of the highest filled and the lowest empty state are means over any states that are degenerate with them. Those within 0.3 eV can differ, since a flatter band nearby can outweigh that state.", "The empty d shell of Cs isn't projected on, so the other atoms' shares take in part of that weight.", "These states are calculated without spin–orbit coupling, which would split Cs 5p and I 5p.", "The remaining notes are on the crystal's structure and ground state.", "The gap of a halide in r²SCAN+rVV10 is typically 25 to 35% too narrow, by our tests.", "With spin–orbit coupling a gap in r²SCAN+rVV10 is usually too narrow, so it needn't be nearer the real one than the gap without."], "caution": "Some of these results are doubtful; see the notes after them.", "structure": {"cell": {"a": 10.837, "b": 4.605, "c": 11.513, "beta": 92.66}, "sites": [["Cs", "1a", 0, 0, 0], ["Cs", "1a", 0.4378, 0, 0.1534], ["Li", "1a", 0.1116, 0, 0.3666], ["Li", "1a", 0.4906, 0, 0.536], ["Li", "1a", 0.848, 0, 0.6391], ["Li", "1b", 0.2022, 0.5, 0.6948], ["Li", "1b", 0.5673, 0.5, 0.8634], ["Li", "1b", 0.7562, 0.5, 0.3114], ["I", "1a", 0.2443, 0, 0.5728], ["I", "1a", 0.6221, 0, 0.7436], ["I", "1a", 0.8631, 0, 0.3994], ["I", "1b", 0.1547, 0.5, 0.2388], ["I", "1b", 0.3188, 0.5, 0.9086], ["I", "1b", 0.5308, 0.5, 0.4116], ["I", "1b", 0.7172, 0.5, 0.0717], ["I", "1b", 0.9537, 0.5, 0.7321]], "relaxed_in": "r²SCAN+rVV10", "starting_structure": "a calculated one from the Materials Project"}, "values": {"filled_shells": {"Cs 5p": {"electrons_per_atom": 6.0, "centre_eV": -7.33, "lower_mark_eV": -7.5, "upper_mark_eV": -7.2}, "I 5p": {"electrons_per_atom": 5.7, "centre_eV": -1.12, "lower_mark_eV": -2.1, "upper_mark_eV": -0.4}}, "shares_within_0.3_eV_of_the_valence_band_top_percent": {"I 5p": 99, "the rest": 1}, "shares_within_0.3_eV_of_the_conduction_band_bottom_percent": {"I 5p": 2, "the rest": 98}, "shares_of_the_highest_filled_state_percent": {"I 5p": 99, "the rest": 1}, "shares_of_the_lowest_empty_state_percent": {"the rest": 100}}, "ground_state": {"method": "r²SCAN+rVV10", "program": "our DFT code", "energy_above_hull_meV_per_atom": 6, "magnetic_order": "none"}, "notes_on_the_results": {"notes": ["The highest energy at which Cs 5p holds most of the states is −7.13 eV, and the next band begins 4.75 eV above that.", "The rest of the states lies in shells that aren't named, such as most elements' outer s, or in no orbital, as between the atoms. At the conduction-band bottom it is so large that the named shells are a poor description. Most metals' empty p shells aren't projected on, so their neighbours' counts and shares take in part of that weight.", "The remaining notes are on the crystal's structure and ground state.", "An estimate puts this formula's other structure higher. It rests on a stored DFT result in our DFT code's r²SCAN, shifted by a fit to the scale of our DFT code's r²SCAN+rVV10. Only the shift depends on a structure that a learned potential relaxed."]}, "run_times": {"this_property": ["Our DFT code, r²SCAN+rVV10 single point with density of states (16 atoms, 54 k-points, 300-point k-mesh for the density of states): 85 s on 16 vCPUs (AMD EPYC)."]}}